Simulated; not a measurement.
{"formula": "SrCaAg2Br6", "space_group": "R3", "property": "effective masses", "method": {"name": "r²SCAN+rVV10 without spin–orbit coupling or phonons, as the bare bands' conductivity masses, averaged over each edge's carriers at 300 K", "program": "The DFT code and BoltzTraP2 26.3.1", "known_error": "In our tests against HSE06 with spin–orbit coupling, r²SCAN's mean masses were 8% off for the electrons of 12 semiconductors and 13% off for the holes of nine, which were mostly too light."}, "notes": ["A carrier's mass is the harmonic mean over directions.", "The distance to the next band is the least at one k-point, among the states within 0.1 eV of the edge.", "Coordinates of k are in the reciprocal axes of the conventional cell.", "The remaining notes are on the crystal's structure and ground state.", "r²SCAN+rVV10 puts Cu's and Ag's filled d levels too high, so such a compound's gap is typically 1 to 2 eV too narrow, and can close."], "caution": "The crystal's structure or ground state is in some doubt; see the notes after the results.", "values": {"electron_mass_mₑ": 0.36, "electron_masses_by_direction_mₑ": {"in the ab plane": 0.37, "along c": 0.34}, "electron_density_of_states_mass_mₑ": 0.35, "effective_density_of_conduction_states_at_300_K_per_cm3": 5.2e+18, "conduction_bottom_at": "Γ", "distance_to_the_next_conduction_band_eV": 2.1, "hole_mass_mₑ": 1.3, "hole_masses_by_direction_mₑ": {"in the ab plane": 1.5, "along c": 0.97}, "hole_density_of_states_mass_mₑ": 6.8, "effective_density_of_valence_states_at_300_K_per_cm3": 4.4e+20, "valence_top_at": "zone-boundary point k = (0, 0.5, 1)", "distance_to_the_next_valence_band_eV": 0.0}, "structure": {"cell": {"a": 7.231, "c": 20.067}, "sites": [["Ag", "3a", 0, 0, 0], ["Ag", "3a", 0, 0, 0.5054], ["Sr", "3a", 0, 0, 0.6913], ["Ca", "3a", 0, 0, 0.1875], ["Br", "9b", -0.0143, 0.6611, 0.926], ["Br", "9b", 0.0112, 0.3722, 0.762]], "relaxed_in": "r²SCAN+rVV10", "starting_structure": "a calculated one from the Alexandria database"}, "ground_state": {"method": "r²SCAN+rVV10", "program": "dft", "energy_above_hull_meV_per_atom": 37, "magnetic_order": "none"}, "notes_on_the_results": {"notes": ["The valence band comes within 0.02 eV of its top at Γ too.", "The remaining notes are on the crystal's structure and ground state.", "The crystal's relaxation moved far from the starting structure."]}, "run_times": {"this_property": ["r²SCAN+rVV10 single point with band energies, 2 runs (10 atoms, 50 k-points): 12 s (bands at 1 k-point) and 27 s (bands at 36 k-points) on 4 vCPUs (Intel Xeon).", "r²SCAN+rVV10 single point with band energies, 5 runs (10 atoms, 50 k-points): from 18 s (bands at 104 k-points) to 42 s (bands at 320 k-points) on 16 vCPUs (Intel Xeon), summing to 2.6 min.", "BoltzTraP2, band interpolation and Boltzmann transport (10 atoms, 3 bands, 633 irreducible k-points): 18 s on 4 vCPUs (AMD EPYC).", "Together these used 45 vCPU-minutes."]}}